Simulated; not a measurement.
{"formula": "BaAg2SnS4", "space_group": "I222", "property": "relaxed structure and ground state", "method": {"name": "vdW-DF-cx", "program": "VASP 6.6.1", "in_general": "The crystal is relaxed with density functional theory in VASP, a plane-wave PAW code, using vdW-DF-cx, a nonlocal van der Waals functional, with spin. DFT starts from a learned potential's guess (PET-MAD or PET-OMat) where that lies near the starting structure, and from the starting structure too where the guess goes far. A few collinear magnetic orders are tried wherever a moment survives, and the relaxation keeps the starting symmetry unless such an order lowers it. All this is at 0 K, for perfectly ordered crystals, without zero-point energy, spin–orbit coupling or a Hubbard U. VASP gives the energies, forces and stresses, and our own optimiser moves the atoms and the cell, with the stress corrected for the finite cutoff."}, "values": {"volume_Å3_per_atom": 24.37, "density_g_per_cm3": 5.11, "formation_energy_eV_per_atom": -0.807, "band_gap_eV": 0.26, "least_direct_gap_eV": 0.73, "magnetic_order": "none"}, "structure": {"cell": {"a": 6.813, "b": 7.136, "c": 8.021}, "sites": [["Ag", "4i", 0, 0, 0.3131], ["Ba", "2b", 0.5, 0, 0], ["Sn", "2d", 0, 0.5, 0], ["S", "8k", 0.2047, 0.3037, 0.1733]], "relaxed_in": "vdW-DF-cx", "starting_structure": "a measured one from the Crystallography Open Database", "before_relaxation": {"space_group": "I222", "cell": {"a": 6.854, "b": 7.127, "c": 8.117}, "sites": [["Ag", "4i", 0, 0, 0.2959], ["Ba", "2b", 0.5, 0, 0], ["Sn", "2d", 0, 0.5, 0], ["S", "8k", 0.2016, 0.3057, 0.1681]]}}, "measured": ["Measured at an unlisted temperature: a = 6.854 Å, b = 7.127 Å and c = 8.117 Å (Teske and Vetter, Zeitschrift für anorganische und allgemeine Chemie 427, 200, 1976; COD 1509717). The relaxed volume is 1.6% smaller. In the measured cell, the relaxed fractional coordinates put every atom within 0.14 Å of its measured place."], "notes_on_the_results": {"notes": ["Relaxed BaAg₂SnS₄: space group I222, 8 atoms in the primitive cell, 24.37 Å³ per atom, 5.11 g/cm³", "Neighbours: Ag has 4 S (2 at 2.45 and 2 at 2.81 Å, the nearest two 175° apart) and 1 Ag at 3.00 Å [AgS₄, with angles of 89, 93, 133 and 175°]. Ba has 8 S (4 at 3.27 and 4 at 3.28 Å) [BaS₈ triangular dodecahedron]. Sn has 4 S at 2.42 Å [SnS₄ tetrahedron]. S has 1 Sn at 2.42 Å, 2 Ag at 2.45 and 2.81 Å and 2 Ba at 3.27 and 3.28 Å. The shortest Ag–Sn distance is 3.72 Å and Ag–Ba 3.87 Å.", "DFT ends in this structure both from the starting structure and from a learned potential's guess.", "Formation energy: −0.807 eV per atom, from fcc Ag (space group Fm-3m), bcc Ba (space group Im-3m), white Sn (space group I4_1/amd; vdW-DF-cx puts this form 56 meV per atom lower than grey Sn) and orthorhombic S₈ (space group Fddd).", "Magnetism: no moments survive from a start with parallel spins.", "Band gap (vdW-DF-cx): 0.26 eV, indirect, from the zone-boundary point k = (0, 0, 1) to Γ. The least direct gap is 0.73 eV, at the zone-boundary point k = (0, 0, 1). Here k is in the reciprocal axes of the conventional cell."]}, "run_times": {"this_calculation": ["VASP, vdW-DF-cx single point, 5 runs (8 atoms): from 32 s (3×3×3 k-mesh, spin-polarised, light settings) to 1.8 min (128 k-points) on 16 vCPUs, summing to 5.5 min.", "The learned potential PET-OMat, finite-difference Hessian to precondition DFT's relaxation, 2 runs (8 atoms): 11 to 12 s each on 4 vCPUs (Intel Xeon).", "VASP, vdW-DF-cx relaxation, 2 runs (8 atoms): 3.1 min (3×3×3 k-mesh, 6 steps) and 3.8 min (4×4×4 k-mesh, 4 steps) on 16 vCPUs.", "VASP, vdW-DF-cx single point with band energies (8 atoms, 108 k-points, bands at 199 k-points): 2.7 min on 16 vCPUs (AMD EPYC).", "Together these used 4.1 vCPU-hours."]}}